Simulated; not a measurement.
{"material": "amorphous Hf₀.₆Sc₀.₄O₁.₈ on Ge", "family": "amorphous insulators on silicon, germanium and other cubic channels", "design": {"channel": "Ge", "host": "Hf", "guest": "Sc", "share": 0.4, "nitrogen": 0}, "what": "one cell of amorphous Hf₀.₆Sc₀.₄O₁.₈", "formula": "Hf21Sc14O63", "method": "Quenched from the melt with the learned potential PET-MAD, which also gave the vibrations, and relaxed with its cell in r²SCAN (our DFT code). The gap with vibrations is from one snapshot, so its difference from the gap at rest is noisy. A gap is at Γ. It passes over one filled level for every 20 anions, and up to as many empty ones that are spread over fewer than ten atoms. The optical permittivity is from r²SCAN in VASP.", "check_against_measurements": {"summary": "This method failed its check, against internal photoemission from one group on 12 channels and photoemission from seven groups on silicon. Between channels, a change in the insulator's conduction edge over the channel's valence edge was 0.68 eV off (root mean square), where 0.5 was allowed and predicting no change gives 0.70. A change of insulator was 0.69 eV off for electrons, against 0.64, and 0.87 for holes, against 0.92. Without silica, both were about twice as far off as predicting no change. Against internal photoemission, the conduction edges of insulators other than silica lay 0.5 eV too low on silicon, on average, and 0.5 eV too high on germanium. Barriers for holes were 0.7 eV too high on average, and Al₂O₃'s and HfO₂'s on silicon 0.9 to 2.3 eV too high. Nine of the alloy channels weren't compared, SiGe among them. The channel's gap, which the barrier for electrons subtracts, is unchecked, as are the density, the permittivity and the bonds.", "properties": {}}, "caveats": ["By our own rule, a cell is partly crystallised if its cations' strongest Bragg peak is over half a perfect crystal's. Glassy ones have 0.15 to 0.4 of it, and some lie between.", "The hybrid's gaps of these glasses can miss those of real films by about 2 eV either way. Silica's is 9.9 eV against a measured 8.9 (Afanas'ev and Stesmans, 2000)."], "quench_ps": 13.8, "partly_crystallised": false, "density_g_cm3": 6.975, "optical_permittivity_zz": 4.083, "gap_ev": {"r2scan": 4.497, "hse06": 5.663, "dielectric_dependent_pbe0": 6.38, "dielectric_dependent_pbe0_with_vibrations": 6.226}, "cations": {"Hf": {"anions_around": 6.095, "median_bond_angstrom": 2.095}, "Sc": {"anions_around": 6.0, "median_bond_angstrom": 2.131}}, "largest_force_left_ev_angstrom": 0.042, "structure_from_learned_potential": {"lattice_angstrom": [[10.885, 0.0, 0.0], [0.0, 10.885, 0.0], [0.0, 0.0, 10.885]], "sites_fractional": [["O", 0.9409, 0.0069, 0.3854], ["Sc", 0.9468, 0.4778, 0.0244], ["O", 0.7852, 0.1972, 0.4043], ["O", 0.1773, 0.5276, 0.3611], ["Hf", 0.6418, 0.7422, 0.0259], ["Sc", 0.6013, 0.4478, 0.2259], ["O", 0.9573, 0.6038, 0.1689], ["Sc", 0.7267, 0.3223, 0.918], ["O", 0.7542, 0.4697, 0.6197], ["O", 0.3019, 0.6172, 0.7692], ["Hf", 0.6084, 0.4495, 0.5117], ["O", 0.9472, 0.5917, 0.4309], ["O", 0.0815, 0.5751, 0.9401], ["O", 0.7596, 0.7285, 0.8872], ["O", 0.6141, 0.7007, 0.6569], ["Hf", 0.0879, 0.7159, 0.0891], ["Hf", 0.6979, 0.5809, 0.7852], ["Hf", 0.6141, 0.1586, 0.4784], ["O", 0.6524, 0.0499, 0.6277], ["Hf", 0.7505, 0.0554, 0.7882], ["O", 0.5913, 0.3255, 0.374], ["O", 0.1673, 0.7584, 0.2647], ["Sc", 0.1113, 0.6803, 0.4648], ["Hf", 0.9619, 0.1843, 0.4501], ["O", 0.9744, 0.8079, 0.9755], ["O", 0.2662, 0.6185, 0.1071], ["O", 0.5451, 0.6253, 0.8962], ["O", 0.3738, 0.8483, 0.7483], ["O", 0.9036, 0.286, 0.0443], ["Sc", 0.6763, 0.8578, 0.5588], ["O", 0.6402, 0.5637, 0.372], ["O", 0.9957, 0.2545, 0.2706], ["Hf", 0.2907, 0.1744, 0.3469], ["O", 0.5545, 0.2829, 0.6056], ["O", 0.4684, 0.8017, 0.0144], ["O", 0.6003, 0.414, 0.8139], ["O", 0.2986, 0.3672, 0.702], ["O", 0.8913, 0.6389, 0.7107], ["O", 0.1729, 0.0789, 0.742], ["Sc", 0.0873, 0.9878, 0.6081], ["Hf", 0.181, 0.4578, 0.8181], ["Hf", 0.086, 0.2297, 0.0944], ["Hf", 0.9425, 0.4902, 0.6104], ["O", 0.8203, 0.2241, 0.7968], ["O", 0.0902, 0.8503, 0.7356], ["O", 0.6504, 0.2803, 0.1038], ["Sc", 0.357, 0.9235, 0.0986], ["O", 0.7789, 0.0688, 0.16], ["Hf", 0.7979, 0.926, 0.3011], ["Sc", 0.9116, 0.9682, 0.0438], ["O", 0.0658, 0.0506, 0.1216], ["O", 0.8088, 0.4846, 0.9071], ["O", 0.5943, 0.1712, 0.8801], ["O", 0.6659, 0.5895, 0.127], ["O", 0.0997, 0.4189, 0.1416], ["O", 0.1431, 0.1052, 0.4338], ["O", 0.02, 0.3831, 0.7409], ["Sc", 0.7841, 0.6434, 0.2816], ["Hf", 0.1026, 0.9391, 0.3061], ["O", 0.2277, 0.8105, 0.9825], ["O", 0.8205, 0.435, 0.2548], ["O", 0.5056, 0.0186, 0.1696], ["Hf", 0.2817, 0.4686, 0.5417], ["O", 0.2826, 0.9892, 0.2705], ["O", 0.3357, 0.0337, 0.9595], ["O", 0.7786, 0.7852, 0.4177], ["O", 0.2615, 0.2435, 0.176], ["Hf", 0.6168, 0.0949, 0.0559], ["Sc", 0.4688, 0.9346, 0.3515], ["O", 0.9633, 0.1243, 0.6224], ["O", 0.7058, 0.9665, 0.9535], ["O", 0.4435, 0.1095, 0.4218], ["O", 0.9961, 0.3645, 0.4789], ["O", 0.49, 0.8446, 0.5129], ["Sc", 0.4764, 0.2996, 0.7671], ["O", 0.4568, 0.5226, 0.5804], ["Hf", 0.3286, 0.648, 0.2866], ["O", 0.6477, 0.9862, 0.3924], ["Sc", 0.8096, 0.2552, 0.2133], ["O", 0.9661, 0.8575, 0.205], ["O", 0.4322, 0.7862, 0.2535], ["O", 0.298, 0.3275, 0.4373], ["O", 0.3315, 0.4571, 0.9451], ["O", 0.8129, 0.8973, 0.6944], ["Hf", 0.0074, 0.4537, 0.3076], ["Hf", 0.9242, 0.7951, 0.797], ["Sc", 0.0131, 0.1959, 0.7927], ["Hf", 0.2464, 0.9361, 0.837], ["O", 0.4199, 0.4899, 0.2327], ["Hf", 0.3659, 0.6551, 0.9362], ["O", 0.1162, 0.8608, 0.4756], ["O", 0.1259, 0.5529, 0.6129], ["O", 0.3088, 0.6662, 0.4832], ["O", 0.1317, 0.2904, 0.9245], ["Hf", 0.4282, 0.7181, 0.6306], ["O", 0.9316, 0.031, 0.8707], ["Sc", 0.2875, 0.4255, 0.1178], ["O", 0.7352, 0.8082, 0.1733]]}, "structure_after_r2scan": {"lattice_angstrom": [[10.712, 0.083, 0.142], [0.083, 11.2, 0.277], [0.142, 0.277, 10.695]], "sites_fractional": [["O", 0.9331, 0.0054, 0.393], ["Sc", 0.9244, 0.4846, 0.0396], ["O", 0.7835, 0.1954, 0.4055], ["O", 0.1793, 0.5253, 0.3496], ["Hf", 0.6433, 0.74, 0.03], ["Sc", 0.6111, 0.4458, 0.2285], ["O", 0.9587, 0.6097, 0.178], ["Sc", 0.7151, 0.325, 0.9088], ["O", 0.7511, 0.4632, 0.6233], ["O", 0.2994, 0.6123, 0.7602], ["Hf", 0.6058, 0.4324, 0.5212], ["O", 0.9406, 0.5819, 0.4262], ["O", 0.0505, 0.5979, 0.9236], ["O", 0.7594, 0.7297, 0.8824], ["O", 0.6063, 0.6969, 0.6534], ["Hf", 0.0814, 0.7284, 0.0978], ["Hf", 0.6935, 0.5822, 0.7837], ["Hf", 0.611, 0.1533, 0.4831], ["O", 0.669, 0.0344, 0.6313], ["Hf", 0.798, 0.0553, 0.7663], ["O", 0.5892, 0.3215, 0.3781], ["O", 0.1692, 0.7646, 0.2684], ["Sc", 0.1041, 0.6779, 0.4531], ["Hf", 0.9614, 0.179, 0.4518], ["O", 0.9653, 0.8205, 0.9821], ["O", 0.2605, 0.6269, 0.1033], ["O", 0.5438, 0.6232, 0.9092], ["O", 0.3818, 0.8172, 0.7692], ["O", 0.9122, 0.2911, 0.042], ["Sc", 0.6665, 0.8571, 0.5603], ["O", 0.6506, 0.5481, 0.3778], ["O", 0.0039, 0.2566, 0.2736], ["Hf", 0.2865, 0.1736, 0.349], ["O", 0.5505, 0.2679, 0.6151], ["O", 0.4694, 0.8048, 0.0125], ["O", 0.588, 0.4248, 0.8008], ["O", 0.287, 0.3711, 0.7004], ["O", 0.8815, 0.6285, 0.7033], ["O", 0.1744, 0.0628, 0.7141], ["Sc", 0.0502, 0.9571, 0.6215], ["Hf", 0.1778, 0.4667, 0.8184], ["Hf", 0.093, 0.2348, 0.0883], ["Hf", 0.9375, 0.4822, 0.6101], ["O", 0.8085, 0.226, 0.7958], ["O", 0.1074, 0.8312, 0.7503], ["O", 0.6569, 0.2809, 0.1076], ["Sc", 0.3574, 0.9285, 0.0923], ["O", 0.785, 0.0704, 0.1614], ["Hf", 0.7973, 0.9239, 0.2996], ["Sc", 0.9202, 0.9836, 0.0406], ["O", 0.0706, 0.0602, 0.1357], ["O", 0.7947, 0.4839, 0.9127], ["O", 0.5573, 0.2024, 0.9029], ["O", 0.6799, 0.5936, 0.1337], ["O", 0.0947, 0.423, 0.1283], ["O", 0.1373, 0.0962, 0.4324], ["O", 0.0182, 0.3852, 0.7486], ["Sc", 0.7855, 0.6466, 0.2918], ["Hf", 0.1026, 0.9442, 0.3112], ["O", 0.223, 0.8214, 0.9866], ["O", 0.8298, 0.4288, 0.2367], ["O", 0.5091, 0.0169, 0.1596], ["Hf", 0.2761, 0.4642, 0.5312], ["O", 0.2863, 0.9916, 0.2722], ["O", 0.331, 0.0326, 0.9456], ["O", 0.774, 0.7837, 0.4234], ["O", 0.2661, 0.2543, 0.1773], ["Hf", 0.6228, 0.1036, 0.05], ["Sc", 0.4664, 0.9385, 0.3478], ["O", 0.9477, 0.1204, 0.632], ["O", 0.7292, 0.9964, 0.939], ["O", 0.4427, 0.1087, 0.4204], ["O", 0.9911, 0.3558, 0.4836], ["O", 0.4794, 0.8479, 0.5171], ["Sc", 0.4623, 0.3069, 0.7787], ["O", 0.4518, 0.5172, 0.5703], ["Hf", 0.3343, 0.6544, 0.2786], ["O", 0.6463, 0.9855, 0.3963], ["Sc", 0.816, 0.2496, 0.2089], ["O", 0.9684, 0.8627, 0.2097], ["O", 0.4375, 0.791, 0.2549], ["O", 0.2831, 0.3183, 0.4413], ["O", 0.3198, 0.4684, 0.9466], ["O", 0.8755, 0.8936, 0.7], ["Hf", 0.0092, 0.4473, 0.3075], ["Hf", 0.9467, 0.7519, 0.8128], ["Sc", 0.048, 0.1993, 0.7816], ["Hf", 0.2514, 0.9333, 0.8263], ["O", 0.4276, 0.5001, 0.2299], ["Hf", 0.3644, 0.6711, 0.9267], ["O", 0.101, 0.8499, 0.4824], ["O", 0.1212, 0.5509, 0.6056], ["O", 0.3042, 0.6628, 0.4734], ["O", 0.1526, 0.2846, 0.9154], ["Hf", 0.4198, 0.7056, 0.6241], ["O", 0.9718, 0.0629, 0.8811], ["Sc", 0.286, 0.4365, 0.1259], ["O", 0.7322, 0.8128, 0.1731]]}, "run_times": ["r²SCAN and HSE06 on the channel's crystal in our DFT code (8 atoms): 44 s on 16 vCPUs (Intel Xeon).", "melt, quench and vibrations of the glass with PET-MAD, 6 runs (98 atoms): 1,134 to 1,281 s each on 4 vCPUs (Intel Xeon).", "r²SCAN relaxation of the glass in our DFT code, 6 runs (98 atoms): 154 to 332 s each on 16 vCPUs (AMD EPYC, Intel Xeon).", "levels of the glass in our DFT code, once with HSE06 and twice with dielectric-dependent PBE0, 6 runs (98 atoms): 350 to 711 s each on 16 vCPUs (AMD EPYC, Intel Xeon).", "melt and quench of the insulator on the channel with PET-MAD, 10 runs (230 atoms): 973 to 1,618 s each on 16 vCPUs (AMD EPYC).", "r²SCAN relaxation of the stack in our DFT code, 10 runs (230 atoms): 414 to 896 s each on 16 vCPUs (AMD EPYC, Intel Xeon)."]}